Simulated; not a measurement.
{"film": "amorphous In–Ga–Zn oxide (In:Ga:Zn = 2:3:1)", "defect": "one or two trapped holes", "series": "Trapped holes in amorphous In–Ga–Zn oxide (In:Ga:Zn = 2:3:1), from site to site", "method": "Plane-wave PAW DFT in our DFT code, at the one k-point (¼, ¼, ¼) and at the film's own fixed lattice. r²SCAN found the structures, with the middle of a smooth cutoff at 330 eV in the searches and then at 540 eV. HSE06, DD-PBE0 and HISS are single points at those structures, at 510 eV. DD-PBE0 has 1/ε∞ = 0.282 of exact exchange, by the film's calculated ε∞, and HISS is a double range-separated hybrid. An even number of electrons was relaxed without spin, and then tested for a lower magnetic state in r²SCAN, but not in the hybrids. \"HSE06, relaxed\" is no single point, but has each structure converged again in HSE06. At each charge DFT relaxed starting structures about the site. Where a first round of those gave a form of the wanted sort, with an even number of electrons, a learned potential proposed more. The lowest form of that sort was taken, which needn't be the lowest in the cell. Where hops were searched, it then settled, step by step, into any lower minimum that it reaches with its charge kept, either over less than 0.2 eV or, if that minimum is no hop away, by a way no higher than its lowest hop. The film wasn't annealed about it. No atom comes or goes, and charge 0 is the perfect film. At +2 two O are bonded, as a peroxide. The first starts lay within about 3.5 Å of the chosen O, and were followed wherever they relaxed to. At +1 one hole is trapped, within 4.2 Å of the chosen O, and may lie on other atoms. A single hole counts as trapped if two atoms have at least 0.45 of its spin in r²SCAN, by Hirshfeld's moments. r²SCAN tends to spread a hole, and to distort the film too little about it. It may find none where a hybrid would, and the hybrids' single points may bind one too weakly. That, or a missed form, would make the correlation energy U too low. So a hole was also relaxed in HSE06 directly, with the metals pushed back from one O near the defect, and the spin set there. It began from r²SCAN's lowest minimum, or from the form with no hole, and r²SCAN's starts may include its result. In \"HSE06, relaxed\", levels and comparisons between sites take the lower of the two forms, unless that hole went over 4.2 Å away. Where it's over 0.1 eV the lower, those comparisons leave out the other methods' values that involve this charge, as a film's means always do. They leave out those values in every method where HSE06's hole didn't stay at the defect, and r²SCAN's lies over 0.2 eV above one that spread or went elsewhere. A formation energy has the Fermi level at the same method's conduction edge and has Kumagai and Oba's correction for a charge's images. A level (q/q′) is the Fermi level at which those charges' lowest forms tie. Unless they say otherwise, levels are counted from the same method's conduction edge in the perfect cell, with its atoms at rest, so a positive one is in the band. The valence edge is that cell's highest filled level, and a level under it means that the holes would rather be in the band. Two charges' forms may lie at different places, and what is calculated from both then includes the energy of that move. The edges are from a 2×2×2 mesh through Γ. Electrons that spread over more than a quarter of the atoms are the band's, and give no value. Atoms' charges and spins, lengths and harmonic wavenumbers are r²SCAN's, the last with all but the defect's own atoms held. A free energy adds the ideal gases, those atoms' modes and an O₂'s spin states, less the chosen O's three modes for each O of the film that those atoms include or replace, and no other change in the film's vibrations or edges. To see whether the glass itself had relaxed, each of r²SCAN's forms was undone and relaxed, which can miss a gain. A form one hop away wasn't, and may include one. It's the end of a hop that was recorded, and others may end lower. In, Ga and Zn count as bonded to O, F or N within 2.65, 2.35 and 2.5 Å, and to Cl within 0.35 more. Two anions are bonded within 2.1 Å, or 2.3 with Cl. A metal's count of O leaves out an added O₂. Its bond to O is broken or made if it passes that length by 0.15 Å on both sides. Coordinates are in Å from the middle of the defect's anions, or from the O that has most of a lone hole, as are a form's distances to the chosen site and to other forms. The film's change leaves out any atom that is added or taken out, with its bonds.", "film's_making": "The film is modelled by 8 cubic, periodic and stoichiometric cells of 174 atoms, with no surface and no hydrogen of their own. A learned potential cooled each from a melt, at 10 K/ps from 1,900 to 700 K, at no pressure. r²SCAN relaxed the cells to zero pressure, though a cube keeps a shear stress of about 1 GPa, and aged them: it put a vacancy (neutral, and +2) or a proton at each O, or a hydride beside each metal atom, relaxed, undid that and relaxed again, and kept any form that was over 0.04 eV lower with no O–O or metal–metal bond. A wider search can still find lower ones. A sputtered or ALD film isn't made so, and its structure may differ.", "known_errors": "At 30 sites of ten such defects in three compositions, r²SCAN's search was repeated with up to twice the starts and other random shakes. Of their 55 forms, 51 kept their energy within 0.05 eV. The other four differed by 0.3 to 0.5 eV (20 to 35% of r²SCAN's mean gap), two each way, so a search can miss a lower form. In cells four times as large, relaxed again in r²SCAN at the lower cutoff and with no new search, 55 formation energies moved by 0.13 eV, and 39 levels by 0.12 (root mean squares; both about 9% of that gap). Those of charged added O, of two holes and of two trapped electrons moved by up to 0.5. One lone hole spread further there. At the same structures, 16 r²SCAN levels differed in VASP by 0.04 eV, and 47 formation energies by 0.08 (root mean squares; 3 and 6% of that gap). From each method's conduction edge, 27 two-electron levels of added O, and of N, F or Cl in an O's place, lay on average 0.60 eV higher in r²SCAN than in the RPA with G₀W₀'s edge, and 0.42 higher in HSE06 (20 and 14% of G₀W₀'s gap). DD-PBE0's and HISS's differed from the RPA's by 2 and 4% of it (root mean squares).", "lab_check": "No energy or level of this defect in an amorphous film was compared with a measurement, so those and their trends with composition are unchecked. We found no sound measured energy of a peroxide of In, Ga or Zn. In crystals, the enthalpies of making Li₂O₂, SrO₂ and BaO₂ from their metals' oxides and O₂ were compared with measured ones, at 298 K and with r²SCAN's harmonic modes. HSE06's were too high by 0.29 eV for each added O (a root mean square; 49% of their size), which misses our bar of 0.2 eV, DD-PBE0's by 49%, HISS's by 41% and r²SCAN's by 27%. HSE06's changes between metals were off by 17% of the measured changes, within our bar of 50%. In crystalline β-Ga₂O₃ a spin resonance is put down to a hole that traps itself on one O, though that is disputed. r²SCAN's search found none there, which is a miss. HSE06's direct relaxation was added after that, and so doesn't count, but traps one, with its level 0.14 eV (3% of the gap) over the valence edge. HSE06's gap of amorphous InGaZnO₄ is 21% under measured ones, and DD-PBE0's and HISS's are 8 to 9% over.", "cell": {"atoms": "In24 Ga36 Zn12 O102", "side_Å": 12.98, "film's_density_g/cm³": 5.81}, "site": "cell 2, site 101, an O that was chosen for having the largest share of its cell's highest filled level in r²SCAN", "that_O_in_the_perfect_film": {"its_metals_(and_how_many_O_each_has)": "Ga at 1.79 Å (4 O), In at 2.06 Å (6 O)", "Bader_charge_e": -1.29, "electron's_potential_energy_over_the_mean_at_O_eV": 1.18, "atoms_within_3.5_Å_of_it_xyz": "O 0.00 0.00 0.00; Ga -0.81 -0.39 -1.55; In -0.62 1.59 1.17; Ga 1.23 -0.95 2.04; O 2.28 -1.41 0.65; O 0.30 0.44 2.82; O -0.55 1.11 -2.69; O -0.26 -2.10 2.08; O -2.55 -1.06 -1.20; O -2.42 0.30 1.83; O -1.45 2.76 -0.35; O 2.42 -0.35 -2.06; O -0.25 -1.69 -2.79; O 1.04 3.07 1.05; Ga 3.37 -0.43 -0.43"}, "cell's_gap_eV": {"r²SCAN": 1.59, "HSE06": 2.67, "DD-PBE0": 3.68, "HISS": 3.64, "HSE06, relaxed": 2.68}, "calculated_static_permittivity_in_the_correction": 12.9, "charges": [{"charge": "+2", "starting_structures": "59, of which 2 shared their charge with a band, or had no bond to hold it", "it_is": "a peroxide ion", "bonds": ["O–O at 1.525 Å"], "its_anions": [{"atom": "O", "its_metals_(and_how_many_O_each_has)": "Ga at 1.88 Å (4 O), In at 2.28 Å (6 O)", "Bader_charge_e": -0.73}, {"atom": "O", "its_metals_(and_how_many_O_each_has)": "Zn at 2.01 Å (5 O), In at 2.19 Å (6 O), In at 2.53 Å (6 O)", "Bader_charge_e": -0.71}], "from_the_chosen_site_Å": 1.13, "film's_change": {"furthest_move": "O by 1.54 Å", "move_over_0.5_Å": "2 O", "bonds_broken": "1 In–O and 3 Ga–O", "bonds_made": "1 In–O and 1 Zn–O"}, "atoms_within_3.5_Å_xyz": "O 0.60 -0.05 -0.47; O -0.60 0.05 0.47; In 0.64 1.82 0.82; Ga -0.12 -0.37 -2.18; Zn -2.35 -0.92 0.29; O -1.80 -0.98 -1.76; O 0.85 -2.01 1.80; O 1.36 0.55 2.42; In -0.49 -0.73 2.88; O -0.20 2.93 -0.74; Ga 2.35 -0.90 1.81; O -2.26 0.14 2.25; O 0.44 1.15 -3.11; O 3.15 -1.27 0.24", "its_own_atoms'_wavenumbers_cm⁻¹": [784, 545, 470, 280, 273, 235], "formation_energy_eV": {"r²SCAN": 2.53, "HSE06": 2.9, "DD-PBE0": 3.76, "HISS": 3.75, "HSE06, relaxed": 2.93}, "of_which_the_images'_correction_in_r²SCAN_eV": 0.39}, {"charge": "+1", "starting_structures": "11, of which 4 trapped their charge on other atoms", "atoms_with_at_least_0.1_of_the_hole's_spin": [{"atom": "O", "its_metals_(and_how_many_O_each_has)": "Ga at 1.84 Å (4 O), In at 2.12 Å (6 O)", "Bader_charge_e": -0.97, "spin": 0.53}, {"atom": "O", "its_metals_(and_how_many_O_each_has)": "Zn at 1.94 Å (4 O), In at 2.17 Å (6 O), In at 2.21 Å (6 O)", "Bader_charge_e": -1.1, "spin": 0.35, "from_the_first_Å": 2.44}], "from_the_chosen_site_Å": 0.24, "film's_change": {"furthest_move": "O by 1.15 Å", "move_over_0.5_Å": "1 O", "bonds_broken": "1 In–O and 1 Ga–O", "bonds_made": "1 In–O"}, "atoms_within_3.5_Å_xyz": "O 0.00 0.00 0.00; Ga -0.78 -0.35 -1.63; In -0.28 1.71 1.23; O -1.94 0.27 1.46; O 2.37 -1.30 0.72; Ga 1.45 -0.92 2.25; O -0.34 1.18 -2.62; O -2.48 -1.01 -1.27; O 0.53 0.54 2.89; O -0.05 -2.01 2.24; O -1.08 2.92 -0.28; O 2.53 -0.23 -1.98; O -0.08 -1.64 -2.77; Zn -3.14 -0.99 0.61; Ga -1.47 2.49 -1.96", "formation_energy_eV": {"r²SCAN": 1.45, "HSE06": 1.89, "DD-PBE0": 2.35, "HISS": 2.4, "HSE06, relaxed": 1.9}, "of_which_the_images'_correction_in_r²SCAN_eV": 0.1, "the_hole_as_it_relaxed_in_HSE06_directly,_with_that_method's_lengths_and_spins": {"atoms_with_at_least_0.1_of_the_hole's_spin": [{"atom": "O", "its_metals_(and_how_many_O_each_has)": "Ga at 1.85 Å (4 O), In at 2.14 Å (6 O)", "spin": 0.61}, {"atom": "O", "its_metals_(and_how_many_O_each_has)": "Zn at 1.94 Å (4 O), In at 2.14 Å (6 O), In at 2.17 Å (6 O)", "spin": 0.33, "from_the_first_Å": 2.36}], "from_the_chosen_site_Å": 0.26, "from_the_other_charges'_forms_Å": {"+2": 0.9}, "film's_change": {"furthest_move": "O by 1.14 Å", "move_over_0.5_Å": "2 O", "bonds_broken": "1 In–O and 2 Ga–O", "bonds_made": "1 In–O"}, "formation_energy_eV": {"HSE06, relaxed": 1.9}}}], "between_the_charges'_forms_in_r²SCAN_Å": {"+2 and +1": 0.9}, "levels_from_the_conduction_edge_eV": {"(+2/0)": {"r²SCAN": -1.26, "HSE06": -1.45, "DD-PBE0": -1.88, "HISS": -1.88, "HSE06, relaxed": -1.46}, "(+2/+1)": {"r²SCAN": -1.08, "HSE06": -1.01, "DD-PBE0": -1.42, "HISS": -1.35, "HSE06, relaxed": -1.03}, "(+1/0)": {"r²SCAN": -1.45, "HSE06": -1.89, "DD-PBE0": -2.35, "HISS": -2.4, "HSE06, relaxed": -1.9}}, "those_levels_over_the_valence_edge_eV": {"(+2/0)": {"r²SCAN": 0.33, "HSE06": 1.22, "DD-PBE0": 1.8, "HISS": 1.76, "HSE06, relaxed": 1.22}, "(+2/+1)": {"r²SCAN": 0.51, "HSE06": 1.66, "DD-PBE0": 2.27, "HISS": 2.29, "HSE06, relaxed": 1.66}, "(+1/0)": {"r²SCAN": 0.14, "HSE06": 0.78, "DD-PBE0": 1.34, "HISS": 1.23, "HSE06, relaxed": 0.78}}, "correlation_energy_U,_the_second_electron's_level_less_the_first's_eV": {"r²SCAN": -0.38, "HSE06": -0.88, "DD-PBE0": -0.93, "HISS": -1.06, "HSE06, relaxed": -0.87}, "notes": ["At charge +1, the film doesn't go back once the defect is undone, but in r²SCAN stays 0.07 eV over where it began."], "note_on_the_runs": "A run of rough relaxations has up to four, with the time of all and the steps of the longest.", "run_times": ["rough r²SCAN relaxations of a search, in our DFT code, 36 runs (174 atoms): 63 to 3,029 s each on 4 vCPUs (AMD EPYC, Intel Xeon).", "relaxations with a learned potential, and not DFT (174 atoms): 7 s on one shared H100.", "r²SCAN relaxation and single point, in our DFT code, 4 runs (174 atoms): 306 to 903 s each on 8 vCPUs (Intel Xeon).", "single points in HSE06, DD-PBE0, HISS, with the search for lower states, in our DFT code, 2 runs (174 atoms): 43 to 160 s each on one H100.", "HSE06 relaxation and single point, in our DFT code, 3 runs (174 atoms): 25 to 61 s each on one H100.", "r²SCAN force constants by finite differences, in our DFT code, 2 runs (174 atoms): 270 to 475 s each on 8 vCPUs (AMD EPYC).", "single points in HSE06, DD-PBE0, HISS, with the search for lower states, in our DFT code (174 atoms): 1,868 s on 16 vCPUs (Intel Xeon).", "HSE06 relaxation and single point, in our DFT code (174 atoms): 1,232 s on 16 vCPUs (Intel Xeon).", "single points in r²SCAN, HSE06, DD-PBE0, HISS, with the search for lower states, in our DFT code (174 atoms): 2,889 s on 32 vCPUs (AMD EPYC).", "single points in HSE06, with the search for lower states, in our DFT code (174 atoms): 39 s on one H100."]}